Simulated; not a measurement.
{"formula": "Zn15Ga", "space_group": "P-6m2", "property": "optical response and colour of a metal", "method": {"name": "r²SCAN", "program": "dft", "known_error": "In our tests on 21 metals, its reflectance near 633 nm missed the measured one by 4 percentage points in the median, but by 19 to 28 in copper, TiN and AuAl₂, and in an earlier test by 38 in VN."}, "notes": ["The spectrum is that of independent particles, without local fields or spin–orbit coupling. The free electrons' damping isn't calculated, but taken as 0.1 eV. The transitions between bands are smeared by 0.1 eV, and their lifetimes, which would smooth peaks and dips, are left out.", "A reflectance is a flat surface's at normal incidence, and the colour is that of its mirror reflection in daylight. They and ε are means over polarisations. The film is free-standing and has that mean ε, and the sunlight is AM1.5G. The sphere is far smaller than the wavelength, and a value for a range is a mean over photon energy.", "The lowest plasmon is taken as the first energy at which ε₁ rises through zero with an ε₂ under 2, or under 5 if that zero is sharp. The strongest peak of energy loss can lie far higher. Over 8 eV ε₁ often grazes zero, so the plasmon can be many eV wide, and another zero could have counted. Its energy hasn't been tested against measurement."], "caution": "The crystal's structure or ground state is in some doubt; see the notes after the results.", "values": {"unscreened_plasma_energy_of_free_electrons_eV": 7.91, "least_unscreened_plasma_energy_over_polarisations_eV": 7.43, "polarisation_of_plasmon_and_onset": "along c", "lowest_plasmon_eV": 12.86, "interband_onset_eV": null, "reflectance_percent": {"450 nm": 83, "550 nm": 78, "633 nm": 75, "650 nm": 74}, "permittivity_at_633_nm": {"ε1": -19, "ε2": 59}, "interband_ε2": {"0.5 eV": 45, "0.75 eV": 15, "1 eV": 10, "1.25 eV": 22, "1.5 eV": 36, "2 eV": 56, "3 eV": 13, "5 eV": 1.7}, "plasmonic_quality_−ε1/ε2_at_633_nm": 0.32, "colour_CIELAB": {"L*": 91, "a*": 0, "b*": -4, "C*": 4}, "sunlight_absorbed_by_an_opaque_piece_percent": 23, "daylight_through_a_10_nm_film_percent": 6, "width_of_hyperbolic_range_eV": 0.0, "absorption_of_a_small_sphere_in_water_um2_per_um3": {"400 to 700 nm": 4.5, "700 to 1350 nm": 3.3}, "mean_interband_ε2_from_800_to_2500_nm": 21}, "structure": {"cell": {"a": 5.202, "c": 10.078}, "sites": [["Zn", "1a", 0, 0, 0], ["Zn", "2h", "1/3", "2/3", 0.2563], ["Zn", "3j", 0.4994, 0.5006, 0], ["Zn", "3k", 0.5004, 0.4996, 0.5], ["Zn", "6n", 0.8331, 0.1669, 0.2444], ["Ga", "1b", 0, 0, 0.5]], "relaxed_in": "r²SCAN", "starting_structure": "a calculated one from the Alexandria database"}, "ground_state": {"method": "r²SCAN", "program": "dft", "energy_above_hull_meV_per_atom": 18, "magnetic_order": "none"}, "notes_on_the_results": {"notes": ["The free electrons' plasma energy is 7.91 eV (7.4 across c and 8.8 along c). The plasmon is given for light polarised along c, where the crystal conducts best. That polarisation's ε₁ first rises through zero at 1.45 eV, but with an ε₂ of 28 that is too damped to count as a plasmon. The lowest zero that is sharp, or has little loss, is the plasmon at 12.86 eV.", "Up to 8 eV, the mean ε₂ of the transitions between bands has a local peak of 63 at 1.8 eV. For light polarised along c, the ε₂ of the transitions between bands is already over 1 at 0.3 eV, the lowest energy that is looked at, so no onset is given. A clear window, in which it stays under 1 just above the plasmon, is looked for only where the plasmon lies under 5 eV.", "At 633 nm, depending on the polarisation, it reflects 73% across c and 79% along c, a contrast of 6 points.", "Between 0.5 and 5 eV, a small sphere of it in water absorbs with its most prominent peak at 1.15 eV, where its cross-section for each volume is 4.8 μm² per μm³ and ε is −5.2 + 19i for the polarisation that absorbs most. By 5 eV that cross-section has risen further, to 46. The sphere's plasmon needs ε₁ near −3.5 and a small ε₂.", "From 1.20 eV to 1.44 eV, ε₁ is negative for one polarisation and positive for another, and that is the widest of several such stretches. But to count as hyperbolic it has to be larger in size than ε₂ in both, and no such range is 0.05 eV wide. Within that stretch it comes nearest at 1.39 eV, where ε is 10 + 32i across c and −9.1 + 22i along c.", "The remaining notes are on the crystal's structure and ground state.", "Learned potentials relaxed some other structures of this formula and put them higher, and DFT didn't calculate them, so one may still be lower."]}, "run_times": {"this_property": ["r²SCAN single point with independent-particle optics (16 atoms, 405 k-points, 171 bands, k·p interpolation between the k-points): 2.8 min on 4 vCPUs (AMD EPYC)."]}}